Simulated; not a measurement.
{"formula": "Nb2CoZn3", "space_group": "P6_3/mmc", "property": "Bader charges", "method": {"name": "r²SCAN, with Bader's analysis of the density", "program": "our DFT code", "known_error": "In our tests on over 100 crystals, our DFT code's and VASP's mean charges of an element differed by 0.01 e in the median, and by about 0.3 e at most, in perchlorates, where our DFT code's match a calculation with all the electrons."}, "notes": ["A Bader charge is not an oxidation state: in a salt it's usually smaller, and in an alloy it also counts how the atoms share the space.", "Our own script averages the atoms' charges, and gives any maximum of the density on a bond between two like atoms of a non-metal or metalloid to those atoms.", "Electrons between the atoms, as in an electride, count as an atom's unless the density has a maximum there.", "The remaining notes are on the crystal's structure and ground state.", "r²SCAN puts the magnetic metals Cr, Fe and Co too low in energy beside many of their compounds, so one that has been made can seem unstable, most of all where that element is among its competing phases.", "r²SCAN can give a metal moments that are too large, or that the real one lacks, and can choose the wrong order."], "values": {"mean_charges_e": {"Nb": 0.75, "Co": -0.52, "Zn": -0.33}, "mean_basin_volumes_Å3": {"Nb": 16.1, "Co": 13.9, "Zn": 13.3}}, "structure": {"cell": {"a": 4.928, "c": 8.17}, "sites": [["Nb", "4f", "1/3", "2/3", 0.0615], ["Co", "2a", 0, 0, 0], ["Zn", "6h", 0.831, 0.662, 0.25]], "relaxed_in": "r²SCAN", "starting_structure": "a calculated one from the Alexandria database"}, "ground_state": {"method": "r²SCAN", "program": "our DFT code", "energy_above_hull_meV_per_atom": 58, "magnetic_order": "antiferromagnetic"}, "run_times": {"this_property": ["Our DFT code, r²SCAN single point with Bader charges (12 atoms, 600 k-points, spin-polarised): 22 s on 16 vCPUs (AMD EPYC)."]}}